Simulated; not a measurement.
{"material": "amorphous TiO₂", "defect": "interstitial B", "method": "These results are calculated by density functional theory, in the hybrid HSE06 unless a key names another functional. The film is modelled by 6 periodic cells, with no surface, which were chosen from 8 for a low energy and a wide gap. First the learned potential PET-MAD-S 1.6 quenched them from the melt at about 50 K/ps, with springs to keep hot anions from pairing. r²SCAN then aged each by keeping whichever of over 100 local disturbances lowered it, and r²SCAN+rVV10 relaxed it to zero stress. Plain r²SCAN then relaxed its atoms once more. Each site is a random hollow of a cell. The film only relaxes about the defect, and isn't melted or annealed with it, so an impurity that was there during growth may be bonded otherwise. The search can move the defect by a bond or more, and to another place at each charge. Our plane-wave PAW DFT code relaxed each charge at fixed volume and spin, first in r²SCAN (500 eV) from distorted starts and from the neighbouring charges' structures, and then in HSE06 (450 eV) from the best of those, at Γ. Spin–orbit coupling and zero-point motion are left out. Charged cells have Kumagai and Oba's correction, and vertical levels that of Gake et al., both in our own code, with the film's dielectric constants from perturbation theory in r²SCAN, at Γ in one to three of its cells.", "known_error": "In our tests, mostly on vacancies, H and main-group guests in oxides and nitrides, a site's thermodynamic level in HSE06 moved by 0.05 eV in VASP at the same structures (root mean square), by 0.2 in a cell four times as large, and by 0.2 with 60% more starts, which moved a mean of six sites by 0.1. Most hardly moved, and a few by 1 eV or more. Those starts moved HSE06's vertical levels by 0.4 eV, and formation energies in both HSE06 and r²SCAN by 0.2, apart from two sites in Si₃N₄. Where we compared them, HSE06's gaps of such cells lay from about 1.5 eV under measured ones (SiO₂ and AlN) to about 1 over (Nb₂O₅), so whether a level near an edge is in a real film's gap isn't settled.", "check_against_measurements": "In HSE06, eleven vertical levels in amorphous oxides were 0.9 eV from measured absorption, photoemission and detrapping energies (root mean square), which misses our bar of 0.6, though an absorption also has the attraction that these leave out. The error in a change was 1.2 eV, against 2.1 for predicting none. HSE06's thermodynamic levels in two silicate glasses failed against redox potentials in melts: under 80% of pairs were in order, and changes were worse than predicting none. A melt compensates each charge and these cells don't, and the errors follow the defect's charge, by about 1 eV for each unit.", "definitions": "A level is the Fermi level at which two relaxed charges are equal in energy, whatever barrier lies between them. A vertical level keeps the atoms of its first charge, and has no attraction between electron and hole. Each method's edges are its own highest filled and lowest empty levels of the same cell with nothing added. They can be tail states, and they and the film's own traps can lie on the miscoordinated atoms that a fast quench leaves. U is the level at which a charge gains an electron less that at which it loses one. It is given only at sites where every carrier is on or beside the defect, and the spin on the B changes in both steps with no bond between anions made or broken, so its mean needn't be the difference of the mean levels. A carrier counts as spread if under about half of it lies in a sphere of 15 atoms' volume. So small a cell can't hold a shallow, hydrogen-like state. A state with no unpaired electron is spin-restricted. Each method has its own state of each charge, which is the lowest that it found, except that one with a spread carrier has to be 0.7 eV lower to count, and one with a carrier trapped elsewhere 0.5 eV. Charges that weren't tried can be lower, as the film itself can trap further carriers. A bond is any contact within 0.45 Å of the covalent radii's sum that no third atom bridges at over 80°. Formation energies have the Fermi level at the method's own valence edge, and exchange atoms with α-rhombohedral B. They leave out what the glass itself gained, where undoing the defect shows a gain. If the B held all the change, its formal valence would be the charge. An atom's spin or share is that in its Voronoi cell.", "charges_tried": ["+3", "+2", "+1"], "site": "1 of 6", "place_angstrom": [10.55, 0.47, 2.93], "the_host_cells_atoms_by_number_of_bonds_in_r2scan": {"O": {"2": 14, "3": 55, "4": 3}, "Ti": {"4": 1, "5": 11, "6": 22, "7": 2}}, "structure_before_relaxing_made_from_the_r2scan_host": {"lattice_angstrom": [[10.664, 0.099, 0.021], [0.099, 10.546, 0.112], [0.021, 0.118, 11.075]], "positions_angstrom": {"O1": [8.8, 3.4, 10.56], "O2": [9.72, 7.33, 10.16], "O3": [4.75, 6.49, 8.78], "O4": [3.1, 1.81, 10.62], "O5": [5.94, 9.86, 2.09], "O6": [5.13, 2.06, 8.07], "O7": [6.82, 10.5, 8.27], "O8": [3.29, 4.92, 2.75], "O9": [7.16, 10.32, 5.16], "O10": [10.29, 5.09, 1.02], "O11": [1.79, 2.48, 8.04], "O12": [2.86, 7.14, 7.31], "O13": [4.77, 0.85, 5.67], "O14": [10.26, 10.37, 5.11], "O15": [7.7, 7.9, 4.35], "O16": [4.46, 7.49, 2.28], "O17": [3.17, 9.18, 0.49], "O18": [6.52, 1.99, 11.0], "O19": [8.03, 10.03, 11.21], "O20": [10.56, 7.24, 7.83], "O21": [1.97, 7.42, 9.89], "O22": [2.68, 9.36, 2.98], "O23": [3.44, 0.05, 8.22], "O24": [3.84, 6.53, 4.94], "O25": [1.55, 10.35, 9.68], "O26": [4.18, 1.03, 3.21], "O27": [5.15, 9.0, 4.48], "O28": [8.65, 10.0, 3.05], "O29": [1.54, 6.83, 1.8], "O30": [9.84, 3.79, 7.91], "O31": [1.67, 1.27, 3.7], "O32": [7.6, 3.96, 4.65], "O33": [9.68, 2.14, 3.57], "O34": [9.09, 7.87, 1.73], "O35": [2.23, 4.7, 11.14], "O36": [9.08, 6.11, 3.54], "O37": [8.79, 5.57, 6.03], "O38": [9.51, 9.46, 8.94], "O39": [1.17, 9.17, 7.6], "O40": [0.3, 9.16, 2.86], "O41": [4.83, 3.27, 4.34], "O42": [8.1, 3.45, 1.87], "O43": [4.47, 4.78, 6.66], "O44": [0.3, 9.07, 0.34], "O45": [8.47, 1.62, 6.17], "O46": [6.2, 7.94, 11.08], "O47": [2.41, 3.32, 5.16], "O48": [3.74, 4.14, 9.2], "O49": [6.92, 1.63, 3.42], "O50": [5.19, 10.28, 10.47], "O51": [0.47, 2.68, 10.43], "O52": [5.61, 3.86, 1.54], "O53": [7.49, 5.64, 0.33], "O54": [6.21, 4.44, 9.73], "O55": [10.56, 7.53, 4.98], "O56": [2.18, 8.62, 5.2], "O57": [6.32, 6.72, 5.97], "O58": [9.71, 1.13, 1.04], "O59": [5.24, 8.75, 7.02], "O60": [1.5, 4.92, 8.7], "O61": [6.12, 5.5, 3.34], "O62": [4.41, 6.05, 11.19], "O63": [0.78, 4.79, 3.56], "O64": [0.85, 3.05, 1.94], "O65": [8.29, 8.88, 6.92], "O66": [8.31, 1.38, 9.09], "O67": [10.45, 3.67, 5.52], "O68": [1.2, 5.61, 6.14], "O69": [10.38, 1.09, 7.86], "O70": [7.39, 6.85, 8.74], "O71": [2.15, 0.57, 5.9], "O72": [7.06, 3.81, 7.34], "Ti73": [9.82, 2.92, 1.1], "Ti74": [3.1, 5.91, 9.79], "Ti75": [6.64, 3.42, 3.13], "Ti76": [5.33, 3.8, 8.12], "Ti77": [3.32, 10.65, 10.24], "Ti78": [4.73, 5.55, 1.94], "Ti79": [8.93, 7.76, 8.34], "Ti80": [7.44, 5.97, 4.61], "Ti81": [0.98, 4.05, 7.27], "Ti82": [3.41, 1.68, 4.71], "Ti83": [3.72, 8.1, 3.95], "Ti84": [9.38, 8.11, 3.58], "Ti85": [5.81, 10.7, 3.7], "Ti86": [1.64, 8.59, 1.57], "Ti87": [0.62, 2.85, 3.87], "Ti88": [0.65, 8.61, 9.5], "Ti89": [4.6, 6.89, 6.95], "Ti90": [1.29, 10.05, 4.34], "Ti91": [9.83, 2.5, 9.2], "Ti92": [6.24, 6.41, 10.04], "Ti93": [1.54, 0.41, 7.6], "Ti94": [1.39, 4.95, 1.73], "Ti95": [1.28, 7.54, 6.52], "Ti96": [9.12, 6.42, 0.58], "Ti97": [3.77, 4.58, 4.9], "Ti98": [5.05, 0.29, 7.38], "Ti99": [10.35, 5.62, 4.93], "Ti100": [9.4, 9.91, 1.3], "Ti101": [5.06, 8.83, 0.93], "Ti102": [8.68, 0.77, 4.37], "Ti103": [2.23, 3.2, 9.84], "Ti104": [8.46, 3.6, 6.33], "Ti105": [6.75, 8.65, 5.86], "Ti106": [7.0, 3.58, 0.18], "Ti107": [6.84, 0.49, 10.09], "Ti108": [8.76, 10.77, 7.73], "B109": [10.55, 0.47, 2.93]}}, "gap_in_hse06_ev": 4.27, "gap_in_r2scan_ev": 3.01, "levels": [{"charges": "+3/+2", "above_valence_edge_in_hse06_ev": 3.53, "below_conduction_edge_in_hse06_ev": 0.74, "above_valence_edge_in_r2scan_ev": 2.78, "notes_on_hse06": ["Here a carrier lies mainly on the film's atoms beyond the defect's first neighbours at charge +2, in a trap that the film has anyway or that the defect made."]}, {"charges": "+2/+1", "above_valence_edge_in_hse06_ev": 3.41, "below_conduction_edge_in_hse06_ev": 0.86, "above_valence_edge_in_r2scan_ev": 2.77, "notes_on_hse06": ["Here a carrier lies mainly on the film's atoms beyond the defect's first neighbours at charge +2 and +1, in a trap that the film has anyway or that the defect made."]}, {"charges": "+3/+1", "above_valence_edge_in_hse06_ev": 3.47, "below_conduction_edge_in_hse06_ev": 0.8, "above_valence_edge_in_r2scan_ev": 2.77, "notes_on_hse06": ["Here a carrier lies mainly on the film's atoms beyond the defect's first neighbours at charge +1, in a trap that the film has anyway or that the defect made."]}], "states_in_hse06": [{"charge": "+3", "unpaired_electrons": 0, "lowest_of_the_charges_tried_at_fermi_levels": "below 3.47 eV", "formation_energy_in_r2scan_ev": -8.99, "correction_included_in_hse06_ev": 0.45, "bonds_of_the_added_B": "O at 1.43, O at 1.47, O at 1.50, O at 1.51 Å", "unpaired_electrons_tried_in_either_method": [0], "starts": {"HSE06": 2, "r²SCAN": 13}, "largest_force_ev_per_angstrom": 0.024, "relaxed_positions_of_atoms_that_moved_over_0.15_angstrom": {"O1": [8.8, 3.5, 10.41], "O5": [5.97, 9.76, 1.9], "O6": [5.26, 2.01, 8.49], "O8": [3.21, 4.98, 2.57], "O12": [2.81, 6.97, 7.45], "O13": [4.64, 1.15, 6.03], "O15": [7.8, 7.87, 4.47], "O18": [6.66, 2.02, 11.15], "O20": [10.41, 7.06, 7.49], "O26": [4.97, 1.33, 3.49], "O27": [5.27, 9.09, 4.37], "O28": [8.57, 9.88, 3.13], "O30": [9.84, 3.7, 7.72], "O31": [1.93, 1.33, 3.66], "O32": [7.25, 3.85, 4.6], "O35": [2.12, 4.73, 11.03], "O37": [8.76, 5.4, 5.86], "O41": [4.46, 3.47, 4.41], "O42": [8.5, 3.35, 1.85], "O44": [0.28, 9.22, 0.42], "O46": [6.13, 8.02, 10.86], "O47": [2.25, 3.2, 5.36], "O49": [7.43, 1.59, 3.08], "O51": [0.43, 2.58, 10.3], "O52": [5.82, 3.8, 1.84], "O58": [9.38, 1.28, 1.4], "O60": [1.47, 4.89, 8.48], "O61": [6.13, 5.88, 3.3], "O62": [4.73, 5.93, 11.31], "O68": [1.44, 5.49, 5.93], "Ti73": [10.11, 3.21, 0.77], "Ti74": [2.81, 6.04, 9.11], "Ti75": [6.04, 3.03, 3.45], "Ti76": [5.37, 3.75, 8.31], "Ti81": [0.99, 3.82, 7.0], "Ti85": [6.3, 10.52, 3.46], "Ti88": [0.65, 8.74, 9.62], "Ti90": [1.45, 10.06, 4.42], "Ti94": [1.6, 5.03, 1.65], "Ti97": [3.41, 4.82, 5.26], "Ti98": [5.04, 0.36, 7.57], "Ti101": [4.97, 8.78, 0.8], "Ti102": [8.81, 0.67, 4.62], "Ti104": [8.32, 3.58, 6.26], "Ti106": [7.14, 3.59, 0.28], "Ti108": [8.74, 10.68, 7.85], "B109": [8.69, 2.06, 2.44]}}, {"charge": "+2", "unpaired_electrons": 1, "carriers": "some trapped elsewhere in the film", "formation_energy_in_r2scan_ev": -6.21, "correction_included_in_hse06_ev": 0.43, "bonds_of_the_added_B": "O at 1.43, O at 1.48, O at 1.49, O at 1.50 Å", "atoms_with_most_spin": [{"atom": "Ti82", "spin": 0.82, "from_the_added_atom_angstrom": 5.8, "bonds": "O at 1.89, O at 2.07, O at 2.09, O at 2.11, O at 2.13, O at 2.13 Å"}], "other_minima": [{"uncorrected_energy_over_this_in_hse06_ev": 0.18, "unpaired_electrons": 1}], "unpaired_electrons_tried_in_either_method": [1], "starts": {"HSE06": 4, "r²SCAN": 28}, "largest_force_ev_per_angstrom": 0.027, "relaxed_positions_of_atoms_that_moved_over_0.15_angstrom": {"O1": [8.8, 3.51, 10.4], "O5": [5.96, 9.73, 1.89], "O6": [5.33, 1.97, 8.6], "O7": [6.85, 10.41, 8.4], "O8": [3.2, 4.97, 2.52], "O12": [2.8, 6.96, 7.44], "O13": [4.78, 1.16, 6.12], "O18": [6.67, 2.03, 11.17], "O20": [10.4, 7.08, 7.5], "O26": [5.02, 1.31, 3.49], "O27": [5.26, 9.08, 4.38], "O28": [8.56, 9.89, 3.12], "O30": [9.83, 3.71, 7.71], "O32": [7.25, 3.85, 4.59], "O35": [2.11, 4.75, 10.99], "O37": [8.74, 5.42, 5.86], "O41": [4.48, 3.52, 4.35], "O42": [8.5, 3.36, 1.84], "O43": [4.34, 4.72, 6.73], "O44": [0.27, 9.22, 0.41], "O46": [6.13, 8.02, 10.84], "O47": [2.19, 3.23, 5.35], "O49": [7.44, 1.59, 3.07], "O51": [0.43, 2.58, 10.29], "O52": [5.82, 3.81, 1.83], "O58": [9.4, 1.29, 1.4], "O60": [1.48, 4.89, 8.46], "O61": [6.15, 5.91, 3.26], "O62": [4.72, 5.94, 11.3], "O68": [1.38, 5.52, 5.94], "O70": [7.47, 6.72, 8.76], "Ti73": [10.11, 3.2, 0.76], "Ti74": [2.8, 6.02, 9.11], "Ti75": [6.03, 3.02, 3.44], "Ti76": [5.38, 3.7, 8.33], "Ti81": [0.98, 3.82, 6.96], "Ti82": [3.49, 1.71, 4.86], "Ti85": [6.32, 10.5, 3.45], "Ti88": [0.65, 8.73, 9.61], "Ti90": [1.44, 10.1, 4.41], "Ti91": [9.77, 2.51, 9.05], "Ti94": [1.58, 5.03, 1.63], "Ti97": [3.43, 4.77, 5.25], "Ti98": [5.06, 0.33, 7.61], "Ti101": [4.96, 8.76, 0.8], "Ti102": [8.8, 0.68, 4.62], "Ti104": [8.31, 3.6, 6.24], "Ti106": [7.14, 3.6, 0.28], "Ti108": [8.74, 10.68, 7.85], "B109": [8.7, 2.07, 2.44]}}, {"charge": "+1", "unpaired_electrons": 2, "carriers": "some trapped elsewhere in the film", "lowest_of_the_charges_tried_at_fermi_levels": "above 3.47 eV", "formation_energy_in_r2scan_ev": -3.44, "correction_included_in_hse06_ev": 0.24, "bonds_of_the_added_B": "O at 1.43, O at 1.48, O at 1.49, O at 1.49 Å", "atoms_with_most_spin": [{"atom": "Ti82", "spin": 0.82, "from_the_added_atom_angstrom": 5.8, "bonds": "O at 1.89, O at 2.07, O at 2.09, O at 2.10, O at 2.12, O at 2.13 Å"}, {"atom": "Ti108", "spin": 0.81, "from_the_added_atom_angstrom": 5.5, "bonds": "O at 1.98, O at 1.99, O at 2.02, O at 2.05, O at 2.10, O at 2.23 Å"}], "other_minima": [{"uncorrected_energy_over_this_in_hse06_ev": 0.18, "unpaired_electrons": 2}, {"uncorrected_energy_over_this_in_hse06_ev": 0.84, "unpaired_electrons": 0}], "unpaired_electrons_tried_in_either_method": [0, 2], "starts": {"HSE06": 3, "r²SCAN": 44}, "largest_force_ev_per_angstrom": 0.013, "relaxed_positions_of_atoms_that_moved_over_0.15_angstrom": {"O1": [8.81, 3.54, 10.43], "O5": [5.98, 9.74, 1.92], "O6": [5.36, 1.95, 8.62], "O7": [6.85, 10.37, 8.37], "O8": [3.19, 4.98, 2.53], "O12": [2.81, 6.96, 7.45], "O13": [4.79, 1.18, 6.13], "O14": [10.35, 10.35, 5.24], "O16": [4.32, 7.56, 2.24], "O18": [6.67, 2.03, 11.18], "O20": [10.44, 7.05, 7.53], "O26": [5.04, 1.31, 3.51], "O27": [5.26, 9.09, 4.38], "O28": [8.55, 9.9, 3.12], "O30": [9.82, 3.73, 7.71], "O32": [7.24, 3.9, 4.59], "O35": [2.09, 4.74, 10.98], "O37": [8.75, 5.46, 5.85], "O38": [9.59, 9.3, 8.97], "O41": [4.48, 3.52, 4.35], "O42": [8.5, 3.35, 1.87], "O43": [4.32, 4.73, 6.73], "O44": [0.27, 9.23, 0.42], "O46": [6.11, 8.01, 10.87], "O47": [2.18, 3.23, 5.34], "O49": [7.46, 1.6, 3.11], "O51": [0.41, 2.56, 10.29], "O52": [5.81, 3.81, 1.85], "O54": [6.24, 4.34, 9.85], "O58": [9.4, 1.3, 1.41], "O60": [1.47, 4.88, 8.46], "O61": [6.16, 5.94, 3.23], "O62": [4.69, 5.92, 11.3], "O65": [8.23, 8.73, 6.99], "O68": [1.4, 5.52, 5.93], "O70": [7.46, 6.68, 8.79], "Ti73": [10.11, 3.18, 0.76], "Ti74": [2.79, 6.02, 9.13], "Ti75": [6.03, 3.03, 3.46], "Ti76": [5.38, 3.69, 8.35], "Ti79": [8.97, 7.6, 8.39], "Ti80": [7.38, 5.97, 4.46], "Ti81": [0.97, 3.83, 6.97], "Ti82": [3.49, 1.71, 4.86], "Ti85": [6.35, 10.49, 3.48], "Ti88": [0.64, 8.76, 9.61], "Ti90": [1.43, 10.11, 4.42], "Ti91": [9.73, 2.49, 9.03], "Ti94": [1.57, 5.02, 1.63], "Ti97": [3.41, 4.77, 5.25], "Ti98": [5.07, 0.33, 7.6], "Ti101": [4.97, 8.8, 0.81], "Ti102": [8.79, 0.71, 4.67], "Ti104": [8.3, 3.65, 6.26], "Ti106": [7.15, 3.59, 0.3], "B109": [8.71, 2.07, 2.47]}}]}